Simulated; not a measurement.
{"formula": "TiCrSi2", "space_group": "Pbam", "property": "orbital make-up of the electronic states", "method": {"name": "r²SCAN, with Löwdin's projections of the states", "program": "our DFT code", "known_error": "In our tests on 61 crystals, our DFT code and VASP agreed within 0.05 eV on a centre and 1 point on a share nine times in ten, but another choice of orbitals often changes a share by 10 to 60% of itself, and typically moves a centre by 0.1 eV, or by 0.3 for an early metal's d and 0.7 for a metal's p."}, "notes": ["Our DFT code projects the states on free atoms' orbitals, made orthogonal by Löwdin's method, and our own script averages over energy, so counts and shares are approximate.", "A shell's centre is the mean energy of the middle 80% of its filled states, over all its element's atoms, and its marks are the means around their 10% and 90% points. Its count includes its share of the bonds, so a formally empty shell has one too.", "Energies are from the Fermi level, and states are counted down to −17 eV. A shell may have gaps between its marks, so its centre is a mean and needn't be a level. Weight in a distant band can pull a mark far out, and the centre too.", "Densities of states are of both spins, and are converged to about 5%, except beside narrow peaks and in dips. Those at the Fermi level are averaged over about 0.1 eV, so beside a steep edge they take in its tail.", "The rest of the states lies in shells that aren't named, such as most elements' outer s, or in no orbital, as between the atoms. Most metals' empty p shells aren't projected on, so their neighbours' counts and shares take in part of that weight.", "The remaining notes are on the crystal's structure and ground state.", "r²SCAN puts the magnetic metals Cr, Fe and Co too low in energy beside many of their compounds, so one that has been made can seem unstable, most of all where that element is among its competing phases."], "values": {"filled_shells": {"Ti 3d": {"electrons_per_atom": 3.0, "centre_eV": -2.2, "lower_mark_eV": -5.7, "upper_mark_eV": -0.5}, "Cr 3d": {"electrons_per_atom": 5.5, "centre_eV": -2.17, "lower_mark_eV": -5.2, "upper_mark_eV": -0.5}, "Si 3p": {"electrons_per_atom": 2.9, "centre_eV": -3.99, "lower_mark_eV": -8.4, "upper_mark_eV": -1.5}}, "states_at_the_fermi_level_per_eV_per_atom": 0.53, "mean_states_per_eV_per_atom_in_ranges_from_the_fermi_level": {"−1.5 to 0 eV": 0.59, "−0.3 to 0 eV": 0.45, "0 to 0.3 eV": 0.54, "0 to 1.5 eV": 0.82}, "shares_at_the_fermi_level_percent": {"Cr 3d": 46, "Ti 3d": 35, "Si 3p": 12, "the rest": 7}, "states_at_the_fermi_level_per_eV_per_atom_of_its_element": {"Ti 3d": 0.75, "Cr 3d": 0.99, "Si 3p": 0.13}}, "structure": {"cell": {"a": 8.686, "b": 9.35, "c": 7.872}, "sites": [["Ti", "4g", 0.1686, 0.18, 0], ["Ti", "8i", 0.1694, 0.4533, 0.2405], ["Cr", "4e", 0, 0, 0.2432], ["Cr", "8i", 0.0795, 0.7523, 0.2469], ["Si", "4g", 0.04, 0.621, 0], ["Si", "4g", 0.1308, 0.898, 0], ["Si", "4h", 0.0376, 0.6261, 0.5], ["Si", "4h", 0.123, 0.9072, 0.5], ["Si", "8i", 0.1739, 0.1825, 0.3483]], "relaxed_in": "r²SCAN", "starting_structure": "a calculated one from the Alexandria database"}, "ground_state": {"method": "r²SCAN", "program": "our DFT code", "energy_above_hull_meV_per_atom": 50, "magnetic_order": "none"}, "notes_on_the_results": {"notes": ["Within 1.5 eV of the Fermi level the density of states, per eV and atom and averaged over about 0.1 eV, is highest (0.99) at +1.30 eV. Within 1.5 eV of the Fermi level it is lowest (0.39) at −0.15 eV."]}, "run_times": {"this_property": ["Our DFT code, r²SCAN single point with density of states (48 atoms, 80 k-points, 504-point k-mesh for the density of states): 4.7 min on 16 vCPUs (Intel Xeon)."]}}